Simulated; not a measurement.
{"formula": "V2O5", "space_group": "Pmmn", "property": "relaxed structure and ground state", "method": {"name": "vdW-DF2", "program": "VASP 6.6.1", "in_general": "The crystal is relaxed with density functional theory in VASP, a plane-wave PAW code, using vdW-DF2, a nonlocal van der Waals functional, with spin. DFT starts from a learned potential's guess (PET-MAD or PET-OMat) where that lies near the starting structure, and from the starting structure too where the guess goes far. A few collinear magnetic orders are tried wherever a moment survives, and the relaxation keeps the starting symmetry unless such an order lowers it. All this is at 0 K, for perfectly ordered crystals, without zero-point energy, spin–orbit coupling or a Hubbard U. VASP gives the energies, forces and stresses, and our own optimiser moves the atoms and the cell, with the stress corrected for the finite cutoff."}, "structure": {"origin_choice": 2, "cell": {"a": 3.59, "b": 11.826, "c": 4.547}, "sites": [["V", "4e", 0.25, 0.103, 0.1126], ["O", "2a", 0.25, 0.25, 1.0034], ["O", "4e", 0.25, 0.106, 0.4662], ["O", "4e", 0.25, 0.5688, 0.9965]], "relaxed_in": "vdW-DF2", "starting_structure": "a measured one from the Crystallography Open Database", "before_relaxation": {"space_group": "Pmmn", "origin_choice": 2, "cell": {"a": 3.564, "b": 11.512, "c": 4.368}, "sites": [["V", "4e", 0.25, 0.1012, 0.1083], ["O", "2a", 0.25, 0.25, 0.999], ["O", "4e", 0.25, 0.1043, 0.469], ["O", "4e", 0.25, 0.5689, 0.997]]}}, "values": {"volume_Å3_per_atom": 13.79, "density_g_per_cm3": 3.13, "formation_energy_eV_per_atom": -2.578, "band_gap_eV": 1.76, "least_direct_gap_eV": 2.05, "magnetic_order": "none"}, "measured": ["Measured at 292 K: a = 3.564 Å, b = 11.512 Å and c = 4.368 Å (Enjalbert and Galy, Acta Crystallographica C, 1986; COD 2020756). The relaxed volume is 7.7% larger. In the measured cell, the relaxed fractional coordinates put every atom within 0.03 Å of its measured place."], "notes_on_the_results": {"notes": ["Relaxed V₂O₅: space group Pmmn, 14 atoms in the primitive cell, 13.79 Å³ per atom, 3.13 g/cm³", "Neighbours: V has 5 O (1 at 1.61 and 4 at 1.81 to 2.10 Å) [distorted VO₅ square pyramid]. O1 has 2 V at 1.81 Å (148° apart). O2 has 1 V at 1.61 Å. O3 has 3 V (2 at 1.91 and 1 at 2.10 Å). The shortest V–V distance is 3.19 Å.", "The strongest bonds, judged by their lengths, form layers, and the shortest contact between those is V–O at 2.94 Å.", "DFT ends in this structure both from the starting structure and from a learned potential's guess.", "Formation energy: −2.578 eV per atom, from bcc V (space group Im-3m) and O₂ molecules.", "Magnetism: no moments survive from a start with parallel spins.", "Band gap (vdW-DF2): 1.76 eV, indirect, from a point near k = (0.45, 0, 0.5) to Γ. The least direct gap is 2.05 eV, at the zone-boundary point k = (0, 0, 0.5). Here k is in the reciprocal axes of the conventional cell."]}, "run_times": {"this_calculation": ["VASP, vdW-DF2 single point, 2 runs (14 atoms, spin-polarised, light settings): 66 s (24 k-points) and 90 s (32 k-points) on 16 vCPUs.", "The learned potential PET-OMat, finite-difference Hessian to precondition DFT's relaxation, 3 runs (14 atoms): 9 to 10 s each on 4 vCPUs (AMD EPYC), summing to 29 s.", "VASP, vdW-DF2 relaxation, 3 runs (14 atoms): from 2.7 min (18 k-points, 5 steps) to 6.3 min (24 k-points, 10 steps) on 16 vCPUs, summing to 14 min.", "VASP, vdW-DF2 single point with band energies (14 atoms, 60 k-points, bands at 104 k-points): 4.2 min on 16 vCPUs (AMD EPYC).", "Together these used 5.5 vCPU-hours."]}}